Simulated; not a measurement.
{"formula": "Ca2LaPaS6", "space_group": "R3", "property": "refractive index and optical absorption", "method": {"name": "r²SCAN+rVV10 by independent particles, moved to HSE06's gap, without excitons, local fields, phonons or spin–orbit coupling", "program": "dft", "known_error": "In our tests on 54 crystals with direct gaps over 1.2 eV, it missed the refractive index measured below the gap by 3% on average, while Abbe numbers were about a quarter too high, and absorption near the edge was often only half the measured."}, "notes": ["The onsets share the error of HSE06's gap. In our three tests on gaps that end in an empty f level, HSE06 without spin–orbit coupling lay 0 to 1.1 eV above the measured optical gap.", "Coordinates of k are in the reciprocal axes of the conventional cell.", "The remaining notes are on the crystal's structure and ground state.", "Few compounds of Pa have been made, so a missing competing phase is likelier than usual.", "The gap in r²SCAN+rVV10 is typically 20 to 30% too narrow, by our tests.", "With spin–orbit coupling a gap in r²SCAN+rVV10 is usually too narrow, so it needn't be nearer the real one than the gap without."], "caution": "Some of these results are doubtful; see the notes after them.", "values": {"refractive_index_at_long_wavelengths": 2.3, "electronic_permittivity": 5.29, "refractive_index_at_589_nm": 2.43, "birefringence_at_long_wavelengths": 0.003, "birefringence_at_589_nm": 0.001, "abbe_number": 13, "onset_of_direct_absorption_at_1_per_μm_eV": 3.43, "onset_above_band_gap_eV": 0.07, "onset_of_direct_absorption_at_10_per_μm_eV": 3.64, "direct_absorption_at_589_nm_per_μm": 0, "efficiency_of_an_ideal_solar_cell_0.5_μm_thick_by_direct_absorption_percent": 1.5}, "structure": {"cell": {"a": 7.05, "c": 18.613}, "sites": [["Ca", "3a", 0, 0, 0], ["Ca", "3a", 0, 0, 0.4913], ["La", "3a", 0, 0, 0.2051], ["Pa", "3a", 0, 0, 0.6948], ["S", "9b", 0.0064, 0.7154, 0.6025], ["S", "9b", 0.0384, 0.3413, 0.7666]], "relaxed_in": "r²SCAN+rVV10", "starting_structure": "a calculated one from the Alexandria database"}, "ground_state": {"method": "r²SCAN+rVV10", "program": "dft", "energy_above_hull_meV_per_atom": 93, "magnetic_order": "none"}, "notes_on_the_results": {"notes": ["Every transition is moved up by 1.06 eV, which makes the least direct gap 3.39 eV, as in HSE06. The band gap in HSE06 is 3.36 eV, and without phonons nothing is absorbed between the two.", "The transition across r²SCAN+rVV10's least direct gap, at a point near k = (0.64, −0.41, 0.23), is forbidden or nearly so: its Kane energy 2|p|²/m is under 0.01 eV. The first transition at that point whose mean Kane energy is 1 eV or more lies 2.54 eV higher.", "The polarisations' onsets lie close together: their spread, from where one reaches 1 per μm to where all do, is 0.02 eV.", "Up to 10 eV, the mean ε₂, smoothed by 0.1 eV, has peaks of 5.6 at 4.1 eV, 8.2 at 5.9 eV, 5.2 at 7.5 eV and 5.7 at 8.9 eV.", "If p, d or f levels of Pa form a band edge, spin–orbit coupling mixes them, which can brighten a weak or forbidden transition, though not one that parity forbids. r²SCAN+rVV10 misplaces the f levels of La and Pa, so the transitions from or to them are unreliable.", "Spin–orbit coupling, which is left out, narrows the least direct gap by 0.20 eV, and may move the onsets by as much."]}, "run_times": {"this_property": ["HSE06 single point with band energies (10 atoms, 50 k-points, bands at 4 k-points): 97 s on 16 vCPUs (Intel Xeon).", "r²SCAN+rVV10 single point with independent-particle optics (10 atoms, 4×4×4 k-mesh, 123 bands, k·p interpolation between the k-points): 65 s on 4 vCPUs (Intel Xeon).", "r²SCAN+rVV10 single point with independent-particle optics (10 atoms, 4×4×4 k-mesh, 1 k-point for the optics, 53 empty bands): 69 s on 4 vCPUs (Intel Xeon).", "Together these used 35 vCPU-minutes."]}}